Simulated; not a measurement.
{"formula": "Pb4Zr2Sb2O13", "space_group": "Imm2", "property": "Bader charges", "method": {"name": "r²SCAN, with Bader's analysis of the density", "program": "our DFT code", "known_error": "In our tests on over 100 crystals, our DFT code's and VASP's mean charges of an element differed by 0.01 e in the median, and by about 0.3 e at most, in perchlorates, where our DFT code's match a calculation with all the electrons."}, "notes": ["Sites are numbered by element in the order of the structure's list, and are given only where an element's atoms differ by 0.05 e or more.", "A Bader charge is not an oxidation state: in a salt it's usually smaller, and in an alloy it also counts how the atoms share the space.", "Our own script averages the atoms' charges, and gives any maximum of the density on a bond between two like atoms of a non-metal or metalloid to those atoms.", "The values leave out spin–orbit coupling.", "The remaining notes are on the crystal's structure and ground state.", "The gap in r²SCAN is typically 20 to 30% too narrow, by our tests.", "With spin–orbit coupling a gap in r²SCAN is usually too narrow, so it needn't be nearer the real one than the gap without."], "values": {"mean_charges_e": {"Pb": 1.39, "Zr": 2.7, "Sb": 3.11, "O": -1.32}, "charges_of_unlike_sites_e": {"O1": -1.21, "O2": -1.32, "O3": -1.36, "O4": -1.33, "O5": -1.34, "O6": -1.33, "O7": -1.33}, "mean_basin_volumes_Å3": {"Pb": 22.1, "Zr": 10.0, "Sb": 8.9, "O": 13.8}}, "structure": {"cell": {"a": 7.544, "b": 7.581, "c": 10.687}, "sites": [["Pb", "4c", 0.2455, 0, 0], ["Pb", "4d", 0, 0.251, 0.2531], ["Zr", "4d", 0, 0.2518, 0.7529], ["Sb", "4c", 0.2505, 0, 0.5027], ["O", "2a", 0, 0, 0.1316], ["O", "2a", 0, 0, 0.4367], ["O", "2a", 0, 0, 0.8392], ["O", "2b", 0, 0.5, 0.0667], ["O", "2b", 0, 0.5, 0.6777], ["O", "8e", 0.2028, 0.313, 0.8792], ["O", "8e", 0.2053, 0.1885, 0.6265]], "relaxed_in": "r²SCAN", "starting_structure": "a calculated one from the Materials Project"}, "ground_state": {"method": "r²SCAN", "program": "our DFT code", "energy_above_hull_meV_per_atom": 0, "magnetic_order": "none"}, "run_times": {"this_property": ["Our DFT code, r²SCAN single point with Bader charges (21 atoms, 5×5×5 k-mesh): 48 s on 4 vCPUs (Intel Xeon)."]}}